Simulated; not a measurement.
{"formula": "La3MnAlS7", "space_group": "P6_3", "property": "surface energy and band edges", "of": {"face": "(1 1 -2 1)", "terminations": ["S (out of MnS), with S at 0.52 Å and La at 1.07 Å beneath it as cut", "S, with S at 0.47 Å, Mn (out of MnS) at 0.72 Å and 2 S at 0.98 Å beneath it as cut"]}, "method": {"name": "r²SCAN on a slab", "program": "dft"}, "notes": ["Those differ slightly, which adds to the error of any difference between the runs, and can by itself fail a check.", "The cut isn't flat, but goes round some atoms.", "The cut breaks 12.7 La–S (2.87 to 3.51 Å), 2.1 Mn–S (2.56 to 2.61 Å), 0.7 Al–S (2.25 Å) and 0.7 Mn–Mn (3.03 Å) bonds per nm², for the two new faces together.", "The slab's two sides differ, so its energy and stress are their means, and any pair of numbers is in the order of the terminations.", "The slab is bare and stoichiometric. A learned potential (PET-OMat) chose its cut.", "The remaining notes are on the crystal's structure and ground state.", "r²SCAN can choose the wrong magnetic order, or give one to a crystal that really has none."], "caution": "Some of these results are doubtful; see the notes after them.", "structure": {"cell": {"a": 10.261, "c": 6.064}, "sites": [["La", "6c", 0.1377, 0.3749, 0], ["Mn", "2a", 0, 0, 0.2813], ["Al", "2b", "1/3", "2/3", 0.4198], ["S", "2b", "1/3", "2/3", 0.7851], ["S", "6c", 0.0869, 0.2331, 0.5393], ["S", "6c", 0.1033, 0.5843, 0.2739]], "relaxed_in": "r²SCAN", "starting_structure": "a calculated one from the Materials Project", "slab": {"atoms": 120, "thickness_A": 19.6, "surface_cell": {"a": 11.92, "b": 11.92, "gamma": 96.4}}}, "values": {"mean_surface_energy_J_per_m2": null, "ionisation_energy_eV": null, "electron_affinity_eV": null}, "ground_state": {"method": "r²SCAN", "program": "dft", "energy_above_hull_meV_per_atom": 0, "magnetic_order": "antiferromagnetic"}, "notes_on_the_results": {"notes": ["As cut, the slab has an electric field inside, from a polar cut or from charge that passes between its sides, and it wasn't relaxed. Another termination of this face needn't have one. Such a field tilts a slab's levels, and makes its energy depend on its thickness. So its figures are unreliable, and none is given as a value.", "The remaining notes are on the crystal's structure and ground state.", "Without a U, the gap in r²SCAN of a compound with moments on an open d shell can be several times too narrow."], "on_the_method": {"known_error": "None applies, since it gives no value."}}, "run_times": {"this_property": ["The learned potential PET-OMat, first guess at the structure, which DFT may not use (24 atoms): 11 s on 4 vCPUs (AMD EPYC).", "The learned potential PET-OMat, screening and relaxations of candidate slabs, 6 runs: from 53 s (at most 96 atoms, 1 face) to 4.1 min (at most 96 atoms, 12 faces) on 16 vCPUs, summing to 13 min.", "r²SCAN single point, 19 runs (spin-polarised): from 22 s (24 atoms, 28 k-points) to 5.4 min (72 atoms, 36 k-points, cell with vacuum) on 16 vCPUs (AMD EPYC), summing to 42 min.", "r²SCAN single point (120 atoms, 25 k-points, spin-polarised, cell with vacuum): 30 min on 32 vCPUs (Intel Xeon).", "r²SCAN single point, 3 runs (24 atoms, spin-polarised): from 26 s (16 k-points) to 63 s (24 k-points) on 4 vCPUs (AMD EPYC), summing to 2.2 min.", "r²SCAN relaxation in a fixed cell, 6 runs (spin-polarised, cell with vacuum): from 78 s (48 atoms, 6 k-points, 6 steps) to 5.6 min (72 atoms, 3 k-points, 14 steps) on 16 vCPUs (AMD EPYC), summing to 15 min.", "r²SCAN single point with band energies, 3 runs (8 k-points, bands at 17 k-points, spin-polarised, cell with vacuum): from 4.1 min (72 atoms) to 9.4 min (96 atoms) on 16 vCPUs (AMD EPYC), summing to 19 min.", "r²SCAN single point with band energies (24 atoms, 16 k-points, bands at 1 k-point, spin-polarised): 32 s on 4 vCPUs (AMD EPYC).", "HSE06 single point with band energies (24 atoms, 16 k-points, bands at 3 k-points, spin-polarised): 87 s on 16 vCPUs (AMD EPYC).", "HSE06 single point, 2 runs (48 atoms, 4 k-points, spin-polarised, cell with vacuum): 61 to 63 min each on 16 vCPUs (AMD EPYC).", "HSE06 single point (72 atoms, 2 k-points, spin-polarised, cell with vacuum): 41 min on 32 vCPUs (AMD EPYC).", "r²SCAN single point, 2 runs (96 atoms, 30 k-points, spin-polarised, cell with vacuum): 70 to 73 min each on 32 vCPUs (AMD EPYC).", "Together these used 171 vCPU-hours.", "These runs were for 7 cuts of its faces together."]}}